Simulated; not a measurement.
{"formula": "NiSe2", "space_group": "Pa-3", "property": "relaxed structure and ground state", "method": {"name": "r²SCAN0", "program": "dft", "in_general": "The crystal is relaxed with density functional theory in a plane-wave PAW code, using r²SCAN0, a hybrid of r²SCAN with a quarter of exact exchange, with spin. DFT starts from a learned potential's guess (PET-MAD or PET-OMat) where that lies near the starting structure, and from the starting structure too where the guess goes far. A few collinear magnetic orders are tried wherever a moment survives, and the relaxation keeps the starting symmetry unless such an order lowers it. All this is at 0 K, for perfectly ordered crystals, without zero-point energy, spin–orbit coupling, a Hubbard U or long-range dispersion forces. Here r²SCAN relaxes each crystal first and searches its magnetic orders. r²SCAN0 then relaxes it again on a coarser k-mesh, and its energy is corrected to the usual mesh by the change that r²SCAN shows between the two. In HSE06, where we tested it, that leaves an error of about 2 meV per atom in an insulator, and up to 20 in a metal. Where both functionals give a crystal no moments and a gap of over 0.15 eV, and r²SCAN shows that the coarser mesh displaces its structure, that is corrected in the same way.", "caveats": ["Elemental Ni's magnetic order and energy are in doubt, since its d orbitals have several states. In our tests in HSE06, a ferromagnet of lower symmetry lay 0.05 eV per atom below the cubic one that was compared."]}, "notes": ["Elemental Ni's magnetic order and energy are in doubt, since its d orbitals have several states. In our tests in HSE06, a ferromagnet of lower symmetry lay 0.05 eV per atom below the cubic one that was compared."], "caution": "Some of these results are doubtful; see the notes after them.", "values": {"volume_Å3_per_atom": 19.03, "density_g_per_cm3": 6.3, "formation_energy_eV_per_atom": -0.696, "band_gap_eV": 3.01, "least_direct_gap_eV": 3.01, "magnetic_order": "antiferromagnetic", "net_spin_moment_μB_per_formula_unit": 0.0, "largest_atomic_spin_moment_μB": 1.59}, "structure": {"cell": {"a": 6.113}, "sites": [["Ni", "4a", 0, 0, 0], ["Se", "8c", 0.3895, 0.3895, 0.3895]], "relaxed_in": "r²SCAN0", "starting_structure": "a measured one from the Crystallography Open Database", "before_relaxation": {"space_group": "Pa-3", "cell": {"a": 5.961}, "sites": [["Ni", "4a", 0, 0, 0], ["Se", "8c", 0.38, 0.38, 0.38]]}}, "measured": ["Measured at an unlisted temperature: a = 5.961 Å (Adachi et al., Journal of the Physical Society of Japan 26, 631, 1969; COD 1537617). The relaxed volume is 7.8% larger. In the measured cell, the relaxed fractional coordinates put every atom within 0.10 Å of its measured place."], "notes_on_the_results": {"notes": ["Relaxed NiSe₂: space group Pa-3, 12 atoms in the primitive cell, 19.03 Å³ per atom, 6.30 g/cm³", "Neighbours: Ni has 6 Se at 2.57 Å [NiSe₆ octahedron, angles 86 to 94°]. Se has 1 Se at 2.34 Å and 3 Ni at 2.57 Å.", "Formation energy: −0.696 eV per atom, from fcc Ni (space group Fm-3m, antiferromagnetic in the lowest state that our search found in r²SCAN0, unlike the real metal) and trigonal Se (space group P3_121).", "Magnetism: antiferromagnetic, with no net moment. Spins are opposed in 2/3 of the Ni–Ni pairs at 4.32 Å and in 1/3 at 6.11 Å. The moments within atomic spheres, whose radii are about 0.4 of each atom's shortest bond and so grow with it, are Ni ±1.59, Se ±0.04 μB. r²SCAN searched the magnetic orders from eight collinear starts, and its best with opposed spins was then relaxed in r²SCAN0, as were parallel spins. In r²SCAN0 it lies 31 meV per Ni below them. In r²SCAN itself, the best order with opposed spins lies 122 meV per Ni below parallel spins.", "r²SCAN had relaxed the crystal to 18.31 Å³ per atom.", "In our tests HSE06 gave gaps of over 1 eV to several magnetic chalcogenides of V to Ni that may really be metals. So this one's gap may be false too, and its energy and structure are less sure than usual.", "Band gap (r²SCAN0): 3.01 eV, direct. That is in the zone of the magnetic cell, which is twice as large as the crystal's primitive cell and folds its bands. On this structure r²SCAN's gap is 0.47 eV, and its least direct gap is 0.77 eV."], "on_the_method": {"caveats": ["In our tests HSE06 gave gaps of over 1 eV to several magnetic chalcogenides of V to Ni that may really be metals. So this one's gap may be false too, and its energy and structure are less sure than usual."]}}, "run_times": {"this_calculation": ["r²SCAN single point, 7 runs: from 8 s (12 atoms, 128 k-points, light settings) to 47 s (24 atoms, 16 k-points, spin-polarised) on 4 vCPUs (Intel Xeon), summing to 2.4 min.", "r²SCAN single point, 12 runs (spin-polarised): from 11 s (12 atoms, 128 k-points, light settings) to 86 s (24 atoms, 216 k-points) on 16 vCPUs, summing to 7.0 min.", "r²SCAN relaxation, 4 runs (spin-polarised): from 11 s to 68 s (both of those: 12 atoms, 250 k-points, 5 steps) on 16 vCPUs, summing to 2.4 min.", "r²SCAN0 single point (24 atoms, 16 k-points, spin-polarised): 1.8 min on 32 vCPUs (AMD EPYC).", "r²SCAN0 single point, 2 runs (spin-polarised): 34 s (12 atoms, 32 k-points) and 2.6 min (24 atoms, 18 k-points) on 16 vCPUs (AMD EPYC).", "PBEsol+U single point, 9 runs (spin-polarised): from 11 s to 35 s (both of those: 24 atoms, 8 k-points) on 4 vCPUs (Intel Xeon), summing to 3.4 min.", "PBEsol+U search for the lowest filling of the orbitals, 2 runs (spin-polarised, light settings): 63 s (24 atoms, 8 k-points) and 5.0 min (12 atoms, 3×3×3 k-mesh) on 4 vCPUs (Intel Xeon).", "r²SCAN0 single point (24 atoms, 16 k-points, spin-polarised): 5.8 min on 32 vCPUs (AMD EPYC).", "r²SCAN0 single point (12 atoms, 32 k-points, spin-polarised): 4.8 min on 16 vCPUs (Intel Xeon).", "PBEsol+U single point, 4 runs (12 atoms, 3×3×3 k-mesh, spin-polarised): 24 s to 1.9 min each on 4 vCPUs (Intel Xeon), summing to 4.7 min.", "r²SCAN0 relaxation (24 atoms, 16 k-points, spin-polarised, 5 steps): 3.9 min on 32 vCPUs (Intel Xeon).", "r²SCAN0 relaxation (12 atoms, 32 k-points, spin-polarised, 5 steps): 2.3 min on 16 vCPUs (Intel Xeon).", "r²SCAN single point with band energies, 2 runs (24 atoms, 100 k-points, spin-polarised): 1.8 min (bands at 85 k-points) and 2.7 min (bands at 69 k-points) on 16 vCPUs.", "r²SCAN0 single point with band energies (24 atoms, 18 k-points, bands at 7 k-points, spin-polarised): 3.2 min on 32 vCPUs (Intel Xeon).", "Together these used 15 vCPU-hours."]}}